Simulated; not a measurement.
{"formula": "Ru2AlSi", "space_group": "P4/mmm", "property": "relaxed structure and formation energy", "method": {"name": "r²SCAN", "program": "dft", "known_error": "On alloys and other crystals with few anions or none in our tests, it missed measured formation enthalpies by 0.05 eV per atom and volumes by 1.5% on average. Its competing phases and elements may have used one too. Put on one zero, their energies agreed within 0.13 meV per atom in nine of ten, but about one magnetic run in fifty ended in another state."}, "notes": ["A learned potential took the relaxation's first steps, and DFT finished it. No distortion of lower symmetry was looked for, except any that an order of spins or orbitals brings, so the crystal may be unstable against one.", "The hull is built from a list of measured and predicted phases of these elements, in the same method. Most of those were relaxed by a learned potential and then loosely by DFT, which in a few left the potential's cell as it was.", "In our tests the cohesive energies of 22 transition metals missed by 0.4 eV per atom on average, and a compound carries its elements' errors in proportion.", "The states at the Fermi level are averaged over about 0.1 eV.", "The formation energy is relative to hcp Ru, fcc Al and diamond Si."], "values": {"formation_energy_eV_per_atom": -0.764, "energy_above_hull_meV_per_atom": 0, "cohesive_energy_eV_per_atom": 5.98, "band_gap_eV": 0.0, "states_at_fermi_level_per_eV_per_atom": 0.41, "unenhanced_sommerfeld_coefficient_mJ_per_K2_per_mol_of_atoms": 0.96, "density_g_per_cm3": 8.4, "volume_Å3_per_atom": 12.71, "magnetic_order": "none", "dimensions_of_bonding": 3, "is_polar": false, "nearest_neighbours_Å": {"Ru–Si": 2.5, "Ru–Al": 2.59}, "neighbours": {"Ru": "4 Si at 2.50 Å, 4 Al at 2.59 Å and 6 Ru (1 at 2.80, 4 at 2.93 and 1 at 3.10 Å)", "Al": "8 Ru at 2.59 Å, 4 Al at 2.93 Å and 2 Si at 2.95 Å", "Si": "8 Ru at 2.50 Å, 4 Si at 2.93 Å and 2 Al at 2.95 Å"}, "lowest_mixture_of_other_formulas": [{"formula": "Ru3Al2Si", "space_group": "Cmmm", "share_of_atoms": 0.5, "formation_energy_eV_per_atom": -0.76, "structure_is_from": "Alexandria"}, {"formula": "Ru3AlSi2", "space_group": "P4/mmm", "share_of_atoms": 0.5, "formation_energy_eV_per_atom": -0.741, "structure_is_from": "OQMD"}], "energy_above_that_mixture_meV_per_atom": -13}, "structure": {"cell": {"a": 2.934, "c": 5.906}, "sites": [["Ru", "2g", 0, 0, 0.2628], ["Al", "1c", 0.5, 0.5, 0], ["Si", "1d", 0.5, 0.5, 0.5]], "relaxed_in": "r²SCAN", "before_relaxation": {"source": "a calculated one from the Open Quantum Materials Database", "space_group": "P4/mmm", "cell": {"a": 2.959, "c": 5.965}, "sites": [["Ru", "2g", 0, 0, 0.2628], ["Al", "1c", 0.5, 0.5, 0], ["Si", "1d", 0.5, 0.5, 0.5]]}}, "notes_on_the_results": {"notes": ["Another structure of this formula, one from the Materials Project in space group Fm-3m, lies 9 meV per atom above the crystal.", "The relaxed crystal is itself among the listed phases, one from OQMD.", "No lower state came from starting with parallel spins."]}, "run_times": {"relaxation_and_ground_state": ["The learned potential PET-MAD, first guess at the structure, which DFT may not use (4 atoms): 16 s on 4 vCPUs (AMD EPYC).", "r²SCAN single point, 4 runs (4 atoms): from 2 s (576 k-points, light settings) to 5 s (576 k-points, spin-polarised, light settings) on 4 vCPUs, summing to 14 s.", "r²SCAN relaxation (4 atoms, 810 k-points, 6 steps): 6 s on 4 vCPUs (AMD EPYC 9R45).", "r²SCAN relaxation (4 atoms, 4,096 k-points, 7 steps): 11 s on 16 vCPUs (AMD EPYC).", "r²SCAN single point with band energies (4 atoms, 968 k-points, bands at 364 k-points): 7 s on 4 vCPUs (AMD EPYC).", "Together these used 5.8 vCPU-minutes."]}}